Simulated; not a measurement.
{"formula": "MoSeBr3", "space_group": "P2/c", "property": "orbital make-up of the electronic states", "method": {"name": "r²SCAN+U+rVV10 (U = 2.7 eV on Mo), with Löwdin's projections of the states", "program": "our DFT code", "known_error": "In our tests on eleven compounds of Cr to Ni, VASP's U, which acts on other orbitals than our DFT code's, gave the d states 1 to 9 points more of the valence edge, in one made the lowest empty state another band's, and moved the d states' centre up by up to 0.4 eV and the anion's p down by up to 0.6 in the five where those were compared, while another choice of orbitals often changes a share by 10 to 60% of itself."}, "notes": ["Our DFT code projects the states on free atoms' orbitals, made orthogonal by Löwdin's method, and our own script averages over energy, so counts and shares are approximate.", "A shell's centre is the mean energy of the middle 80% of its filled states, over all its element's atoms, and its marks are the means around their 10% and 90% points. Its count includes its share of the bonds, so a formally empty shell has one too.", "Energies are from the valence-band top, and states are counted down to −17 eV. A shell may have gaps between its marks, so its centre is a mean and needn't be a level. Weight in a distant band can pull a mark far out, and the centre too.", "The U lowers the filled states of the shell that it acts on and raises the empty ones, so these figures depend on its size.", "The shares of the highest filled and the lowest empty state are means over any states that are degenerate with them. Those within 0.3 eV can differ, since a flatter band nearby can outweigh that state.", "The rest of the states lies in shells that aren't named, such as most elements' outer s, or in no orbital, as between the atoms. Most metals' empty p shells aren't projected on, so their neighbours' counts and shares take in part of that weight.", "These states are calculated without spin–orbit coupling, which would split Br 4p and Se 4p.", "The remaining notes are on the crystal's structure and ground state.", "r²SCAN+U+rVV10 can choose the wrong magnetic order, or give one to a crystal that really has none."], "caution": "The crystal's structure or ground state is in some doubt; see the notes after the results.", "structure": {"cell": {"a": 6.579, "b": 6.75, "c": 12.799, "beta": 99.83}, "sites": [["Mo", "4g", 0.069, 0.1218, 0.1441], ["Se", "4g", 0.1673, 0.3909, 0.2929], ["Br", "4g", 0.1501, 0.2022, 0.5433], ["Br", "4g", 0.2554, 0.0805, 0.8067], ["Br", "4g", 0.3673, 0.2905, 0.0737]], "relaxed_in": "r²SCAN+U+rVV10 (U = 2.7 eV on Mo)", "starting_structure": "a calculated one from the Open Quantum Materials Database"}, "values": {"filled_shells": {"Mo 4d": {"electrons_per_atom": 4.8, "centre_eV": -2.98, "lower_mark_eV": null, "upper_mark_eV": -0.8}, "Se 4p": {"electrons_per_atom": 3.9, "centre_eV": -3.29, "lower_mark_eV": null, "upper_mark_eV": -0.8}, "Br 4p": {"electrons_per_atom": 5.3, "centre_eV": -2.11, "lower_mark_eV": -4.2, "upper_mark_eV": -0.4}}, "shares_within_0.3_eV_of_the_valence_band_top_percent": {"Br 4p": 74, "Mo 4d": 15, "Se 4p": 9, "the rest": 1}, "shares_within_0.3_eV_of_the_conduction_band_bottom_percent": {"Se 4p": 54, "Mo 4d": 33, "Br 4p": 11, "the rest": 2}, "shares_of_the_highest_filled_state_percent": {"Br 4p": 73, "Mo 4d": 16, "Se 4p": 11, "the rest": 1}, "shares_of_the_lowest_empty_state_percent": {"Se 4p": 52, "Mo 4d": 36, "Br 4p": 9, "the rest": 3}}, "ground_state": {"method": "r²SCAN+U+rVV10", "program": "our DFT code", "energy_above_hull_meV_per_atom": 160, "magnetic_order": "antiferromagnetic"}, "notes_on_the_results": {"notes": ["Part of Mo 4d lies far down, among the s bands, which pull its lower mark down to −6.7 eV, so that isn't given as a value.", "Part of Se 4p lies far down, among the s bands, which pull its lower mark down to −6.1 eV, so that isn't given as a value.", "The remaining notes are on the crystal's structure and ground state.", "The electrons with a U may settle in several states, and this is the lowest that a search found in this cell.", "A U works against bonds between atoms of Mo or W, and favours moments in their place. In this crystal, atoms of Mo or W have moments, and their polyhedra share edges or faces. Not all such neighbours really bond. But if these do, their moments, their couplings and the gap may be false, and a form with shorter bonds may be more stable.", "The gap in r²SCAN+U+rVV10 may be too narrow, but a U on Mo or W can also open a gap in a crystal that is really a metal."]}, "run_times": {"this_property": ["Our DFT code, r²SCAN+U+rVV10 single point with density of states (40 atoms, 36 k-points, 225-point k-mesh for the density of states, spin-polarised): 7.7 min on 16 vCPUs (Intel Xeon)."]}}